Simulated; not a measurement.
{"title": "Selective deposition: a molecule's loss from a full layer of Si(nPr)(OMe)₃ [trimethoxy(propyl)silane] on amorphous SiO₂ with 4.1 OH per nm², by H₂O [water]", "notation": "A star marks what is bound to the surface. Where an atom or a bond is called the face's, it may be the layer's.", "scope": "Only a few sorts of loss were searched, and “the by-product” is whatever leaves the layer. No other isomer of what leaves was searched.", "series": [{"series": "Selective deposition: a molecule's loss from a layer of Si(nPr)(OMe)₃ [trimethoxy(propyl)silane] on each surface, by H₂O [water]", "what_changes": "the surface"}, {"series": "Selective deposition: a molecule's loss from a layer of each inhibitor on amorphous SiO₂ with 4.1 OH per nm², by H₂O [water]", "what_changes": "the inhibitor"}, {"series": "Selective deposition: a molecule's loss from a layer of Si(nPr)(OMe)₃ [trimethoxy(propyl)silane] on amorphous SiO₂ with 4.1 OH per nm², by each co-reactant", "what_changes": "the co-reactant"}], "method": {"slab": "The slab was cut from a glass that the learned potential PET-MAD-S 1.6 quenched from the melt, and that r²SCAN+rVV10 relaxed to zero stress. Its lower part is held, and the cut bonds there are capped with H or OH. That potential chose which silanols to condense, and annealed the top, and r²SCAN+rVV10 then chose among several forms. It carries a layer of SiC₅H₁₃O₂ from Si(nPr)(OMe)₃, held by Si–O bonds, in place of some of the face's H (Si(nPr)(OMe)₃ + H* → SiC₅H₁₃O₂* + CH₄O), with 4 in the cell, or 2.8 per nm². Learned potentials proposed that packing, and it's full by our own criterion. For each sort of loss up to three molecules were tried, from the half that the potential finds better held (or the nearest pairs, for a disulfide), and the easiest is given. A weaker one may go sooner, and the last ones later. For this record DFT relaxed all but the 34 held atoms of the slab's 181 (Si₃₃C₂₀H₆₀O₆₈), in a periodic cell of 12.05 by 12.04 Å at 91° (1.45 nm²) that is 30 Å high.", "dft": "Plane-wave PAW DFT in our DFT code, with a cutoff of 540 eV (around which the plane waves fade out), the Γ point alone, Gaussian smearing of 0.01 eV and a dipole correction. Each gas is one molecule in a box, at the same cutoff. Structures were converged on r²SCAN+rVV10's own forces, to 0.03 eV/Å unless a doubt says otherwise, by our optimiser, in which a learned potential only chooses the next point. Each energy is then a single point with a search for lower electronic states, magnetic ones included. The values in HSE06-D3(BJ), optB88-vdW, rev-vdW-DF2 and ωB97M-V are such single points on r²SCAN+rVV10's structures, and not those methods' own minima or saddles. VASP 6.6.1 repeated r²SCAN+rVV10's single points, with its own PAW datasets and a cutoff of 600 eV.", "search_for_poses": "The bound state is the lowest unreacted one that the searches for reactions met, so only places near the reacting sites were tried.", "search_for_reactions": "The sorts of reaction were chosen by rule, from the molecule's groups and the face's sites. Each was searched with the potential PET-MAD (PET-MAD-S 1.6, learned from r²SCAN without spin), with D3(BJ) added, from many docked starts at a few sites of each kind, by climbing from half-made bonds and by driving them. DFT followed the likeliest paths of the likeliest sorts, going by their tops and by how firmly their products are held. A product is its own path's, and a lower one may lie at another site. A saddle has a negative curvature in DFT, and was followed down on both sides. No barrier was searched for between the gas, the bound state and a path's own start. A lower path, or another reaction altogether, may exist.", "warnings": "The optimiser's points go through the program's interface for dynamics, which can warn of a trajectory's energy whenever the search jumps to an unrelated structure. A real change of electronic state at a given structure shows against its single point, and is then listed as a doubt.", "states": "All of these are r²SCAN+rVV10's, unless a key names another method. An atom's number is its place in the cell, and a bonded neighbour is any atom within about 1.3 times the sum of the covalent radii, which at a saddle can be a mere contact. Energies count from the surface before the step, with any arriving gas far away. An imaginary wavenumber is from DFT's curvature along a direction that the optimiser's model gave, so its size is a lower limit. A slab's gap and edges are those of the whole thin slab at its k-points, surface states and underside included, so they aren't the material's own. Where a molecule has no bound empty level, its LUMO is a state of its box. The dipole is the whole cell's, and is positive where its positive end is on top. Lists of vibrations hold the other atoms still, and so can give a smaller imaginary one. Positions are those of the molecule and the atoms that hold it, with the vacuum along +z."}, "known_errors": ["This method's transition states missed our check against measurements: r²SCAN+rVV10 put 18 of 19, mostly of small molecules on silicon and metals, lower against the gas than experiments do, and was off by 0.38 eV on average (76% of their mean size, or 3.7 decades in a rate at 250 °C), and rev-vdW-DF2 by 0.30 eV (59%). A second check judged r²SCAN+rVV10's mean errors by pass marks that we fixed beforehand. Its measurements are mostly of small molecules, and its desorptions mostly of weakly bound ones, near 200 K. The 55 free-energy barriers to desorption from metals were 22% off, mostly too high, which passes, but is no better than guessing one value for all (rev-vdW-DF2 was 30% off, mostly too low, and misses). Without Au and Ag r²SCAN+rVV10's error is 32%, which would miss. The 31 on bare oxides and graphite were 18% off, which passes (rev-vdW-DF2 was 29% off, and misses). The 20 prefactors of desorption were 1.5 decades off, mostly too high, which only just passes, but is no better than guessing one value for all. The 16 free-energy barriers to a first reaction on metals were 26% off, mostly too low, which misses (rev-vdW-DF2 was 26% off, mostly too low, and misses). The 14 free-energy barriers to a layer's decomposition on metals were 51% off, mostly too high, which misses, and is no better than guessing one value for all (rev-vdW-DF2 was 50% off, and misses). The worst was four times too high, in a perfect layer that left its fragments no free site, and 3 more layers gave no value. The 10 chances that a precursor reacts at a collision were 4.2 decades off, too high in 8, which misses, and is no better than guessing one value for all (rev-vdW-DF2 was 4.0 decades off, too high in 8, and misses). About half of those references are our estimates from the dose that saturates a face, whereas the calculation is for its best site. The 12 chances that H₂ or CH₄ reacts at a collision with a metal were 1.6 decades off, too high in 12, which passes (rev-vdW-DF2 was 1.0 decades off, too high in 10, and passes). The 43 full layers' densities were 27% off, which misses. On metals the outcome was right for 42 of 43 molecules that react on heating, and 18 of 27 that leave whole, which misses. Another 5 of its slowest cases hadn't ended. No rate was checked for a precursor of Mo, Ru or Hf, on a native oxide, or for any precursor on a layer.", "Outside the rates, energies are electronic ones, extrapolated to no smearing, with no zero-point, thermal or entropy terms and no spin–orbit coupling. They hold for this slab and coverage, and the slab's size wasn't varied for this case.", "The layer is one small, perfect patch, and its neighbours' rearranging adds noise to every energy. A molecule beside a gap, a step or an earlier loss may go much sooner. One that has made further bonds to the face or to its neighbours, which this layer leaves out, may go much later.", "These are calculated steps on ideal slabs, and no forecast of whether or where a film grows, even where the methods agree. A rule that we built on such steps called 22 of 50 published cases of selective deposition rightly (44%), where always saying “no selectivity” gets 25.", "The SiO₂ slab isn't in its lowest form. The values here count from the slab as it was prepared, unless they say otherwise."], "doubts": ["This is one patch of 1.5 nm² of one glass, whose sites differ from each other and from other patches'. It has strained small rings, and hollows about 5 Å deep.", "Some of these results are doubtful; see the notes after them."], "binding": {"value": {"quantity": "adsorption energy, which is negative where it binds. With its sign turned it's the barrier to desorption, if none lies in the way of adsorption", "eV": {"r²SCAN+rVV10": -0.46, "HSE06-D3(BJ)": -0.38, "optB88-vdW": -0.44, "rev-vdW-DF2": -0.39, "ωB97M-V": -0.42, "r²SCAN+rVV10 in VASP": -0.47}, "agreement": "The slab's 5 methods with dispersion agree on the sign, and span 0.08 eV, or 17% of r²SCAN+rVV10's value."}, "held_by": "2 hydrogen bonds between its H and the face's O", "shortest_distances_Å": {"its H to the face's O": 1.91}, "states": {"the surface alone": {"bonded_neighbours_Å": {"O131": "C130 1.42, Si119 1.62", "O152": "C151 1.41, Si140 1.62"}, "bader_charges_e": {"O131": -1.43, "O152": -1.43}, "gap_eV": {"r²SCAN+rVV10": 5.32, "HSE06-D3(BJ)": 6.32}, "band_edges_from_the_vacuum_eV": {"r²SCAN+rVV10": {"highest_filled": -6.48, "lowest_empty": -1.16}, "HSE06-D3(BJ)": {"highest_filled": -7.21, "lowest_empty": -0.89}}, "dipole_e_Å": 0.1}, "the free molecule": {"bonded_neighbours_Å": {"O182": "H183 0.96, H184 0.96", "H183": "O182 0.96", "H184": "O182 0.96"}, "bader_charges_e": {"O182": -1.13, "H183": 0.57, "H184": 0.57}, "homo_lumo_gap_eV": {"r²SCAN+rVV10": 7.22, "HSE06-D3(BJ)": 7.97}}, "the bound molecule": {"bonded_neighbours_Å": {"O131": "C130 1.43, Si119 1.62", "O152": "C151 1.42, Si140 1.63", "O182": "H184 0.97, H183 0.97", "H183": "O182 0.97", "H184": "O182 0.97"}, "bader_charges_e": {"O131": -1.43, "O152": -1.42, "O182": -1.22, "H183": 0.6, "H184": 0.6, "sum over the atoms from the gas": -0.02}, "gap_eV": {"r²SCAN+rVV10": 5.15, "HSE06-D3(BJ)": 6.29}, "dipole_e_Å": 0.04}}, "vibrations": {"method": "r²SCAN+rVV10, harmonic, with imaginary wavenumbers written as negative", "moving_atoms": "H2O3", "zero_point_energy_less_the_reactants_eV": 0.1, "wavenumbers_per_cm": [3725, 3658, 1644, 950, 949, 581, 563, 550, 544, 444, 316, 300, 194, 145, 108]}, "positions_Å": "Si119 6.87 9.40 16.31; C130 9.59 9.49 16.44; O131 8.34 8.84 16.70; Si140 5.86 3.33 17.12; C151 6.63 4.15 19.63; O152 6.46 4.35 18.24; O182 7.89 6.70 18.54; H183 7.41 6.00 18.05; H184 8.21 7.30 17.85"}, "reactions": [{"sort": "the group's removal with the co-reactant", "equation": "C₅H₁₃O₂Si* + H₂O → C₅H₁₄O₃Si + H*", "reacting_bonds": {"where_the_path's_search_began": "with its hydrogen going to an O atom bonded to two Si, for the first molecule that was tried", "bonds_to_form": ["Si119–O182", "H183–O90"], "bonds_to_break": ["O182–H183", "Si119–O90"]}, "outcome": "One saddle was found on the path.", "values": [{"quantity": "barrier, from the bound molecule to the highest saddle", "eV": {"r²SCAN+rVV10": 1.39, "HSE06-D3(BJ)": 1.45, "optB88-vdW": 1.4, "rev-vdW-DF2": 1.33, "ωB97M-V": 1.46, "r²SCAN+rVV10 in VASP": 1.39}, "agreement": "The slab's 5 methods with dispersion span 0.13 eV, or 9% of r²SCAN+rVV10's value."}, {"quantity": "energy of the highest saddle, from the reactants apart", "eV": {"r²SCAN+rVV10": 0.93, "HSE06-D3(BJ)": 1.08, "optB88-vdW": 0.96, "rev-vdW-DF2": 0.95, "ωB97M-V": 1.05, "r²SCAN+rVV10 in VASP": 0.92}, "agreement": "The slab's 5 methods with dispersion agree on the sign, and span 0.15 eV, or 16% of r²SCAN+rVV10's value."}, {"quantity": "reaction energy with all the products on the surface, from the reactants apart", "eV": {"r²SCAN+rVV10": 0.16, "HSE06-D3(BJ)": 0.31, "optB88-vdW": 0.23, "rev-vdW-DF2": 0.24, "ωB97M-V": 0.23, "r²SCAN+rVV10 in VASP": 0.16}, "agreement": "The slab's 5 methods with dispersion agree on the sign, and span 0.15 eV, or 94% of r²SCAN+rVV10's value."}, {"quantity": "reaction energy with the by-product in the gas, from the reactants apart", "eV": {"r²SCAN+rVV10": 1.01, "HSE06-D3(BJ)": 1.08, "optB88-vdW": 1.29, "rev-vdW-DF2": 0.88, "ωB97M-V": 1.17, "r²SCAN+rVV10 in VASP": 1.02}, "agreement": "The slab's 5 methods with dispersion agree on the sign, and span 0.41 eV, or 41% of r²SCAN+rVV10's value."}, {"quantity": "desorption energy of the by-product, which includes the surface's relaxation afterwards, with no barrier searched for", "eV": {"r²SCAN+rVV10": 0.84, "HSE06-D3(BJ)": 0.77, "optB88-vdW": 1.06, "rev-vdW-DF2": 0.64, "ωB97M-V": 0.94, "r²SCAN+rVV10 in VASP": 0.86}, "agreement": "The slab's 5 methods with dispersion agree on the sign, and span 0.42 eV, or 50% of r²SCAN+rVV10's value."}], "states": [{"state": "the path's start", "is": "a minimum", "energy_eV": -0.06, "lengths_Å": {"Si119–O182": 3.39, "H183–O90": 1.99, "O182–H183": 0.96, "Si119–O90": 1.66}}, {"state": "the saddle", "is": "a saddle", "energy_eV": 0.93, "lengths_Å": {"Si119–O182": 1.77, "H183–O90": 1.35, "O182–H183": 1.08, "Si119–O90": 2.15}, "angles_deg": {"H183–O182–Si119": 92, "O90–Si119–O182": 68, "O182–H183–O90": 130, "Si119–O90–H183": 70}, "imaginary_wavenumber_per_cm": 445, "bonded_neighbours_Å": {"O90": "Si69 1.58, Si119 2.15", "Si119": "O136 1.64, O131 1.67, O182 1.77, O90 2.15, C122 1.86", "O182": "H184 0.99, H183 1.08, Si119 1.77", "H183": "O182 1.08"}, "bader_charges_e": {"O90": -1.58, "Si119": 3.19, "O182": -1.4, "H183": 0.67}, "gap_eV": {"r²SCAN+rVV10": 5.17, "HSE06-D3(BJ)": 6.2}, "dipole_e_Å": 0.05}, {"state": "the path's end", "is": "a minimum", "energy_eV": 0.16, "lengths_Å": {"Si119–O182": 1.65, "H183–O90": 0.96, "O182–H183": 1.98, "Si119–O90": 2.88}, "bonded_neighbours_Å": {"O90": "H183 0.96, Si69 1.60", "Si119": "O136 1.64, O131 1.64, O182 1.65, C122 1.86", "O182": "H184 0.96, Si119 1.65", "H183": "O90 0.96"}, "bader_charges_e": {"O90": -1.49, "Si119": 3.22, "O182": -1.44, "H183": 0.66}, "gap_eV": {"r²SCAN+rVV10": 5.23, "HSE06-D3(BJ)": 6.24}, "dipole_e_Å": 0.11}, {"state": "the surface after the step", "is": "a minimum", "lengths_Å": {"H183–O90": 0.96}, "bonded_neighbours_Å": {"O90": "H183 0.96, Si69 1.61", "H183": "O90 0.96"}, "bader_charges_e": {"O90": -1.46, "H183": 0.63}, "gap_eV": {"r²SCAN+rVV10": 5.23, "HSE06-D3(BJ)": 6.23}, "band_edges_from_the_vacuum_eV": {"r²SCAN+rVV10": {"highest_filled": -6.6, "lowest_empty": -1.37}, "HSE06-D3(BJ)": {"highest_filled": -7.35, "lowest_empty": -1.11}}, "dipole_e_Å": -0.05}, {"state": "the leaving gas", "is": "a molecule of SiC₅H₁₄O₃", "lengths_Å": {"Si119–O182": 1.64}, "bonded_neighbours_Å": {"Si119": "O136 1.63, O182 1.64, O131 1.64, C122 1.86", "O182": "H184 0.96, Si119 1.64"}, "bader_charges_e": {"Si119": 3.23, "O182": -1.43}, "homo_lumo_gap_eV": {"r²SCAN+rVV10": 6.43, "HSE06-D3(BJ)": 6.9}}], "vibrations_at_its_top": {"method": "r²SCAN+rVV10, harmonic, with imaginary wavenumbers written as negative", "moving_atoms": "C5H16O5Si", "zero_point_energy_less_the_reactants_eV": 0.02, "wavenumbers_per_cm": [3346, 3138, 3126, 3110, 3090, 3088, 3076, 3067, 3054, 3051, 3026, 3016, 3008, 3006, 2984, 2200, 1508, 1498, 1494, 1491, 1488, 1485, 1478, 1471, 1468, 1426, 1393, 1354, 1331, 1322, 1247, 1221, 1216, 1214, 1179, 1177, 1126, 1080, 1073, 1063, 1051, 1034, 1018, 951, 897, 885, 845, 811, 791, 768, 752, 707, 696, 633, 571, 560, 447, 412, 370, 348, 337, 330, 299, 278, 268, 238, 220, 205, 200, 187, 182, 161, 153, 134, 129, 120, 97, 85, 71, 55, -419]}, "positions_Å": {"the saddle": "Si69 5.89 11.32 14.37; O90 6.97 10.28 14.90; Si119 7.59 9.28 16.69; C120 5.65 9.56 19.42; C121 6.76 10.56 19.11; C122 6.94 10.77 17.60; H123 5.49 9.46 20.50; H124 4.71 9.88 18.97; H125 5.90 8.57 19.02; H126 6.53 11.52 19.58; H127 7.69 10.21 19.56; H128 5.98 11.05 17.16; H129 7.61 11.61 17.39; C130 9.75 9.17 18.20; O131 8.55 8.50 17.81; H132 10.62 8.67 17.76; H133 9.83 9.15 19.29; H134 9.76 10.22 17.88; C135 5.19 8.02 16.03; O136 6.57 8.02 16.41; H137 4.77 7.06 16.33; H138 4.65 8.83 16.52; H139 5.11 8.13 14.95; O182 8.88 9.32 15.48; H183 8.22 9.79 14.76; H184 9.28 8.45 15.26", "the surface after the step": "Si69 5.93 11.33 14.36; O90 7.14 10.39 14.87; H183 7.93 10.32 14.33"}}], "rates": {"about": "Rates are by transition-state theory, from each named method's energies on r²SCAN+rVV10's structures, with a value for each temperature. The spread is the range of the methods' logarithms. rev-vdW-DF2 and optB88-vdW are close kin, so their agreement shows little. Gases are ideal, with their translation, rigid rotation, symmetry number and spin. Calculated vibrations are r²SCAN+rVV10's harmonic ones, of the whole molecule and of the surface's light atoms that it engages. A small imaginary one counts as real, and any under 50 cm⁻¹ is raised to that. Every site is taken to cover 0.2 nm², to match the calculated one, to ignore its neighbours and to trap each molecule that strikes it while it's empty. Desorption follows from that by detailed balance. “At once” marks a constant over kT/h, about 10¹³ s⁻¹, where this theory fails and no spread is given. A reaction's rate is how fast an unreacted site is converted for good, if that were its only reaction. A layer's group that leaves as a molecule counts as lost only once it's in the gas. The rate includes the wait for a molecule, so it can't exceed the collisions, and methods that all reach that limit may still differ on the barrier. Tunnelling, other conformers and a weakly bound molecule's free gliding are left out, so the spread isn't the whole error. These are single steps on an ideal face, and not rates of growth.", "celsius": [150, 250, 350, 450], "gas_pressure_Pa": 10, "log10_collisions_with_a_site_per_second": [4.8, 4.7, 4.7, 4.7], "the_whole_molecule": {"vibrations": "calculated", "entropy_of_adsorption_J_per_mol_K_at_250_C_and_1_bar": -141, "desorption": {"log10_prefactor_per_second_at_250_C": 15.9, "arrhenius_activation_energy_eV_at_250_C": {"r²SCAN+rVV10": 0.34, "optB88-vdW": 0.33, "ωB97M-V": 0.3}, "log10_rate_constant_per_second": {"r²SCAN+rVV10": [11.8, 12.6, 13.1, "at once"], "rev-vdW-DF2": [12.7, "at once", "at once", "at once"], "optB88-vdW": [12.0, 12.8, "at once", "at once"], "HSE06-D3(BJ)": [12.8, "at once", "at once", "at once"], "ωB97M-V": [12.3, 13.0, "at once", "at once"], "spread": [1.0, null, null, null]}}, "log10_share_of_sites_taken_if_it_did_not_react": {"r²SCAN+rVV10": [-7.0, -7.9, -8.4, -8.8], "rev-vdW-DF2": [-7.9, -8.6, -9.0, -9.3], "optB88-vdW": [-7.2, -8.0, -8.5, -8.9], "HSE06-D3(BJ)": [-8.0, -8.6, -9.1, -9.4], "ωB97M-V": [-7.5, -8.3, -8.7, -9.1], "spread": [1.0, 0.7, 0.7, 0.6]}}, "reactions": [{"equation": "C₅H₁₃O₂Si* + H₂O → C₅H₁₄O₃Si + H*", "vibrations": "calculated", "over_its_transition_state_from_the_bound_molecule": {"log10_prefactor_per_second_at_250_C": 11.4, "arrhenius_activation_energy_eV_at_250_C": {"r²SCAN+rVV10": 1.28, "rev-vdW-DF2": 1.22, "optB88-vdW": 1.29, "HSE06-D3(BJ)": 1.34, "ωB97M-V": 1.35}, "log10_rate_constant_per_second": {"r²SCAN+rVV10": [-3.8, -0.9, 1.1, 2.5], "rev-vdW-DF2": [-3.1, -0.4, 1.5, 2.9], "optB88-vdW": [-3.9, -1.0, 1.0, 2.4], "HSE06-D3(BJ)": [-4.6, -1.5, 0.6, 2.1], "ωB97M-V": [-4.7, -1.6, 0.5, 2.0], "spread": [1.6, 1.2, 1.0, 0.9]}}, "log10_reverse_rate_constant_per_second": {"r²SCAN+rVV10": [3.0, 4.5, 5.6, 6.4], "rev-vdW-DF2": [3.7, 5.1, 6.1, 6.8], "optB88-vdW": [3.4, 4.9, 5.9, 6.6], "HSE06-D3(BJ)": [2.9, 4.5, 5.6, 6.4], "ωB97M-V": [2.3, 4.0, 5.2, 6.0], "spread": [1.4, 1.1, 0.9, 0.8]}, "desorption_of_its_by_product": {"log10_rate_constant_per_second": {"r²SCAN+rVV10": [11.8, "at once", "at once", "at once"], "rev-vdW-DF2": ["at once", "at once", "at once", "at once"], "optB88-vdW": [9.2, 11.4, 12.8, "at once"], "HSE06-D3(BJ)": [12.7, "at once", "at once", "at once"], "ωB97M-V": [10.6, 12.5, "at once", "at once"]}}, "log10_chance_that_a_colliding_molecule_reacts_before_it_leaves": {"r²SCAN+rVV10": [-15.6, -13.5, -12.0, -10.9], "rev-vdW-DF2": [-15.8, -13.7, -12.2, -11.1], "optB88-vdW": [-15.9, -13.7, -12.2, -11.1], "HSE06-D3(BJ)": [-17.3, -14.9, -13.2, -12.0], "ωB97M-V": [-17.0, -14.6, -12.9, -11.7], "spread": [1.7, 1.4, 1.2, 1.1]}, "log10_rate_per_site_per_second": {"r²SCAN+rVV10": [-10.8, -8.7, -7.3, -6.3], "rev-vdW-DF2": [-11.0, -8.9, -7.5, -6.4], "optB88-vdW": [-11.1, -9.0, -7.5, -6.5], "HSE06-D3(BJ)": [-12.5, -10.1, -8.5, -7.3], "ωB97M-V": [-12.2, -9.8, -8.3, -7.1], "spread": [1.7, 1.4, 1.2, 1.0]}}]}, "notes_on_the_results": {"doubts": ["The layer is crowded, in that its weakest molecule gains 0.3 eV less than a lone one in r²SCAN+rVV10. Any one molecule's loss can relieve that, so a fast loss may only thin the layer."]}, "run_times": ["r²SCAN+rVV10 relaxation in our DFT code, with the learned potential PET-MAD choosing the steps, 5 runs (161 to 184 atoms): 63 to 243 s each on 16 vCPUs (AMD EPYC).", "r²SCAN+rVV10 single point in our DFT code, with a search for lower electronic states, 8 runs (161 to 184 atoms): 62 to 97 s each on 16 vCPUs (AMD EPYC).", "r²SCAN+rVV10 relaxation of a molecule in our DFT code, with the learned potential PET-MAD choosing the steps, 2 runs (3 to 23 atoms): 14 to 52 s each on 8 vCPUs (AMD EPYC).", "r²SCAN+rVV10 single point of a molecule in our DFT code, with a search for lower electronic states, 2 runs (3 to 23 atoms): 15 to 117 s each on 8 vCPUs (AMD EPYC, Intel Xeon).", "search for the step's paths with the learned potential PET-MAD and D3(BJ) (184 atoms): 10,769 s on 32 vCPUs (AMD EPYC).", "r²SCAN+rVV10 search for saddles and their ends in our DFT code, with the learned potential PET-MAD choosing the steps (184 atoms): 806 s on 16 vCPUs (AMD EPYC).", "anneals by molecular dynamics, and relaxations with a learned potential, and not DFT (161 atoms): 46 s on one shared H100.", "rev-vdW-DF2 single point of a molecule in our DFT code, with a search for lower electronic states, 2 runs (3 to 23 atoms): 9 to 40 s each on 8 vCPUs (AMD EPYC).", "optB88-vdW single point of a molecule in our DFT code, with a search for lower electronic states, 2 runs (3 to 23 atoms): 16 to 43 s each on 8 vCPUs (AMD EPYC).", "HSE06-D3(BJ) single point of a molecule in our DFT code, with a search for lower electronic states (3 atoms): 10 s on 8 vCPUs (AMD EPYC).", "ωB97M-V single point of a molecule in our DFT code, with a search for lower electronic states (3 atoms): 44 s on 8 vCPUs (AMD EPYC).", "HSE06-D3(BJ) single point of a molecule in our DFT code, with a search for lower electronic states (23 atoms): 11 s on one H200.", "ωB97M-V single point of a molecule in our DFT code, with a search for lower electronic states (23 atoms): 18 s on one H200.", "rev-vdW-DF2 single point in our DFT code, with a search for lower electronic states (181 atoms): 61 s on 16 vCPUs (AMD EPYC).", "optB88-vdW single point in our DFT code, with a search for lower electronic states (181 atoms): 54 s on 16 vCPUs (AMD EPYC).", "HSE06-D3(BJ) single point in our DFT code, with a search for lower electronic states (181 atoms): 20 s on one H200.", "ωB97M-V single point in our DFT code, with a search for lower electronic states (181 atoms): 35 s on one H200.", "rev-vdW-DF2 single points on 4 structures in our DFT code, with a search for lower electronic states (184 atoms): 263 s on 16 vCPUs (AMD EPYC).", "optB88-vdW single points on 4 structures in our DFT code, with a search for lower electronic states (184 atoms): 212 s on 16 vCPUs (AMD EPYC).", "HSE06-D3(BJ) single points on 4 structures in our DFT code, with a search for lower electronic states (184 atoms): 69 s on one H200.", "ωB97M-V single points on 4 structures in our DFT code, with a search for lower electronic states (184 atoms): 125 s on one H200.", "r²SCAN+rVV10 force constants by finite differences in our DFT code, 13 runs (161 to 184 atoms): 192 to 1,509 s each on 16 vCPUs (AMD EPYC, Intel Xeon).", "r²SCAN+rVV10 force constants by finite differences in our DFT code, 2 runs (3 to 23 atoms): 57 to 2,011 s each on 8 vCPUs (AMD EPYC, Intel Xeon)."]}